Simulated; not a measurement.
{"formula": "Zr3Rh2Sn3", "space_group": "P-62m", "property": "relaxed structure and formation energy", "method": {"name": "r²SCAN", "program": "dft", "known_error": "On alloys and other crystals with few anions or none in our tests, it missed measured formation enthalpies by 0.05 eV per atom and volumes by 1.5% on average. Its competing phases and elements may have used any of our builds. Put on one zero, their energies agreed within 0.13 meV per atom in nine of ten, but about one magnetic run in fifty ended in another state."}, "notes": ["A learned potential took the relaxation's first steps, and DFT finished it. No distortion of lower symmetry was looked for, except any that an order of spins or orbitals brings, so the crystal may be unstable against one.", "The values with spin–orbit coupling rest on a further run, with no atom moved. All the others leave it out.", "The hull is built from a list of measured and predicted phases of these elements, in the same method. Most of those were relaxed by a learned potential and then loosely by DFT, which in a few left the potential's cell as it was.", "In our tests the cohesive energies of 22 transition metals missed by 0.4 eV per atom on average, and a compound carries its elements' errors in proportion.", "The states at the Fermi level are averaged over about 0.1 eV.", "The formation energy is relative to ω-Zr (lower in r²SCAN than its usual form), fcc Rh and grey Sn.", "Our list of phases has no other structure of this formula, so none was compared.", "r²SCAN puts grey tin, the reference for Sn, about 0.1 eV per atom too far below white tin, the metal (against the real difference in Mehl et al., arXiv:2010.07168). So a metal's formation energy can be about 0.1 eV too high for each Sn atom, as our fit to measured intermetallics also finds, with a wide scatter. That changes its energy above the hull only where elemental Sn is a competing phase."], "values": {"formation_energy_eV_per_atom": -0.689, "energy_above_hull_meV_per_atom": 89, "cohesive_energy_eV_per_atom": 5.41, "band_gap_eV": 0.0, "states_at_fermi_level_per_eV_per_atom": 0.58, "unenhanced_sommerfeld_coefficient_mJ_per_K2_per_mol_of_atoms": 1.37, "density_g_per_cm3": 8.6, "volume_Å3_per_atom": 20.17, "magnetic_order": "none", "formation_energy_with_spin_orbit_eV_per_atom": -0.688, "band_gap_with_spin_orbit_eV": 0.0, "states_at_fermi_level_with_spin_orbit_per_eV_per_atom": 0.58, "dimensions_of_bonding": 3, "is_polar": false, "nearest_neighbours_Å": {"Rh–Sn": 2.84, "Zr–Rh": 2.84}, "neighbours": {"Zr": "4 Rh at 2.84 Å, 6 Sn (4 at 3.09 and 2 at 3.11 Å) and 2 Zr at 3.34 Å", "Rh": "6 Zr at 2.84 Å, 3 Sn at 2.84 Å and 2 Rh at 3.34 Å", "Sn": "2 Rh at 2.84 Å, 6 Zr (4 at 3.09 and 2 at 3.11 Å) and 4 Sn (2 at 3.27 and 2 at 3.34 Å)"}, "lowest_mixture_of_other_formulas": [{"formula": "ZrRhSn", "space_group": "P-62c", "share_of_atoms": 0.75, "formation_energy_eV_per_atom": -0.838, "structure_is_from": "the Materials Project"}, {"formula": "Zr5Sn4", "space_group": "P6_3/mcm", "share_of_atoms": 0.188, "formation_energy_eV_per_atom": -0.65, "structure_is_from": "the Materials Project"}, {"formula": "ZrSn2", "space_group": "Fddd", "share_of_atoms": 0.062, "formation_energy_eV_per_atom": -0.434, "structure_is_from": "the Materials Project"}], "energy_above_that_mixture_meV_per_atom": 89}, "structure": {"cell": {"a": 7.468, "c": 3.341}, "sites": [["Zr", "3f", 0.3961, 0, 0], ["Rh", "2d", "1/3", "2/3", 0.5], ["Sn", "3g", 0.747, 0, 0.5]], "relaxed_in": "r²SCAN", "before_relaxation": {"source": "a calculated one from the Alexandria database", "space_group": "P-62m", "cell": {"a": 7.507, "c": 3.363}, "sites": [["Zr", "3f", 0.3957, 0, 0], ["Rh", "2d", "1/3", "2/3", 0.5], ["Sn", "3g", 0.7476, 0, 0.5]]}}, "notes_on_the_results": {"notes": ["No lower state came from starting with parallel or opposed spins."]}, "run_times": {"relaxation_and_ground_state": ["The learned potential PET-MAD, first guess at the structure, which DFT may not use (8 atoms): 21 s on 4 vCPUs (Intel Xeon).", "r²SCAN single point, 11 runs: from 7 s (8 atoms, 275 k-points, light settings) to 41 s (16 atoms, 150 k-points, spin-polarised, light settings) on 4 vCPUs, summing to 3.5 min.", "r²SCAN single point (16 atoms, 198 k-points, spin-polarised, light settings): 22 s on 16 vCPUs (AMD EPYC).", "r²SCAN relaxation (8 atoms, 275 k-points, 4 steps): 14 s on 4 vCPUs (AMD EPYC).", "r²SCAN single point with band energies (8 atoms, 324 k-points, bands at 144 k-points): 33 s on 4 vCPUs (Intel Xeon).", "r²SCAN single point with density of states (8 atoms, 144 k-points, 1,152-point k-mesh for the density of states): 22 s on 4 vCPUs (Intel Xeon).", "r²SCAN+SOC single point with density of states (8 atoms, 144 k-points, 1,152-point k-mesh for the density of states): 21 s on 16 vCPUs (AMD EPYC).", "Together these used 31 vCPU-minutes."]}}